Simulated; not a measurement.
{"title": "CHF₃ breaking its C–F bond, on bare monoclinic HfO₂(001)", "sort": "an etchant's dissociation", "process": "chemical etching, by neutral molecules or atoms in a vacuum, with no ions, light or solvent", "equation": "the surface + CHF₃(g) → CHF₂ (on 1 Hf and 1 O) + F (on 2 Hf)", "notation": "A star marks an atom that is bound to the rest of the solid, a dot a dangling bond, and (g) one molecule or atom in the gas.", "surface": "bare monoclinic HfO₂(001).", "molecules": ["CHF₃, trifluoromethane"], "series": [{"series": "A molecule breaks one of its bonds on a bare surface (the surface: bare monoclinic HfO₂(001))", "what_changes": "the etchant", "here": "CHF₃"}, {"series": "A molecule breaks one of its bonds on a bare surface (the etchant: CHF₃)", "what_changes": "the surface and its site", "here": "bare monoclinic HfO₂(001)"}], "method": {"slab": "The slab was cut from the bulk crystal, with 4 trilayers, of which the lowest is held. Its back is bare and relaxed. For this record DFT relaxed all but the 24 held atoms of the slab's 96 (Hf₃₂O₆₄), in a periodic cell of 10.18 by 10.37 Å at 90° (1.06 nm²) that is 25 Å high.", "dft": "Plane-wave PAW DFT, with a cutoff of 570 eV (around which the plane waves fade out), the Γ point alone, Gaussian smearing of 0.01 eV and a dipole correction. Each gas is one molecule in a box, at the same cutoff. Structures were converged on r²SCAN+rVV10's own forces, to 0.03 eV/Å unless a doubt says otherwise, by our optimiser, in which a learned potential only chooses the next point. Each energy is then a single point with a search for lower electronic states, magnetic ones included. The values in HSE06-D3(BJ), rev-vdW-DF2, RPBE and ωB97M-V are such single points on r²SCAN+rVV10's structures, and not those methods' own minima or saddles. RPBE has no dispersion term, so can put a state that dispersion binds, as it does a large adsorbed molecule, far too high.", "search": "Paths were searched with the potential PET-MAD (PET-MAD-S 1.6, learned from r²SCAN without spin), with D3(BJ) added. From 9 choices of reacting atoms it relaxed 161 poses with the bonds half made, tried to climb from 23 of them to saddles, and drove the bonds from 10 other starts, and found 14 paths, repeats included. 4 of the lowest paths were then tried in DFT. The record gives one that runs downhill from the gas if there is one, and otherwise the lowest, preferring those without side reactions. Each saddle has a negative curvature in DFT, and was followed down on both sides. A lower path, or another reaction altogether, may exist. Any barrier between the gas and the path's start wasn't searched for in DFT. Beside those counts, a second search from 40 new starts, with another learned potential, offered DFT no further path. The lowest product was sought from poses of the whole gas, and then by 655 relaxations in another learned potential, with the fragments set down at random sites or as in like cases' products. DFT relaxed 4 of the forms that those searches gave. The times that are listed leave out those searches' runs on the potentials.", "zero_point_terms": "They are harmonic, from the vibrations of 14 atoms at and around the reacting bonds, with all the others held.", "warnings": "The optimiser's points go through the program's interface for dynamics, which can warn of a trajectory's energy whenever the search jumps to an unrelated structure. A real change of electronic state at a given structure shows against its single point, and is then listed as a doubt."}, "known_errors": ["This sort of step hasn't been checked against measurements. Where 17 saddles from the same search were set against experiments, mostly for small molecules on silicon and metals, r²SCAN+rVV10's energy from the gas was off by 0.38 eV on average (70% of their mean size), and too low in 16.", "In a random 44 steps with a whole barrier, a harder search from another seed moved that by a mean 0.04 eV (3%), and lowered no highest saddle by over 0.05 eV, but in two it found only a barrier 0.3 or 0.5 eV (5 or 48%) higher. Of eight with a partial or stray path, it lowered one by 1.05 eV (75% of those barriers' mean). Of 11 with no barrier, it gave a saddle in one. ", "Energies are electronic ones, extrapolated to no smearing, with no zero-point, thermal or entropy terms and no spin–orbit coupling. They hold for this slab and coverage, and the slab's size wasn't varied for this case.", "The usual search tries only some starts, at nearby pairs of sites, so for a dissociation it can miss a much easier route, such as an attack from another side or by a farther atom."], "reacting_bonds": {"mechanism_searched": "One C–F bond parts. The halves were drawn towards open atoms of the surface, but are free to end anywhere, or to part further.", "site_and_mechanism": "with F drawn to Hf and C to O", "bonds_to_break": ["F99–C97"], "pairs_that_the_search_drew_together": ["Hf85–F99", "O90–C97"]}, "outcome": "One saddle was found on the path. At its highest saddle the molecule is also losing an H, so that isn't the saddle of the named bond's plain splitting. The lowest product found with no other bond of the gas parted is another form of CHF₂ (on 1 Hf and 1 O) + F (on 2 Hf).", "values": [{"quantity": "barrier", "definition": "The energy of the saddle less that of the path's start.", "eV": {"r²SCAN+rVV10": 0.69, "HSE06-D3(BJ)": 0.81, "rev-vdW-DF2": 0.66, "RPBE": 0.79, "ωB97M-V": 0.78}, "agreement": "The slab's 4 methods with dispersion span 0.15 eV, or 22% of r²SCAN+rVV10's value.", "zero_point_term_to_add_eV": {"r²SCAN+rVV10": -0.17}}, {"quantity": "saddle's energy from the gas", "definition": "The energy of the saddle less that of the reactants apart. It's negative where the saddle lies below the gas's level.", "eV": {"r²SCAN+rVV10": 0.0, "HSE06-D3(BJ)": 0.3, "rev-vdW-DF2": 0.2, "RPBE": 0.93, "ωB97M-V": 0.11}, "agreement": "The slab's 4 methods with dispersion span 0.30 eV.", "zero_point_term_to_add_eV": {"r²SCAN+rVV10": -0.15}}, {"quantity": "reverse barrier", "definition": "The energy of the saddle less that of the path's end.", "eV": {"r²SCAN+rVV10": 3.31, "HSE06-D3(BJ)": 3.36, "rev-vdW-DF2": 3.03, "RPBE": 2.77, "ωB97M-V": 3.4}, "agreement": "The slab's 4 methods with dispersion span 0.37 eV, or 11% of r²SCAN+rVV10's value.", "zero_point_term_to_add_eV": {"r²SCAN+rVV10": -0.17}}, {"quantity": "largest rise", "definition": "Each method's own largest rise from one state to a later one, between the reactants and the products, among the states that it calculated. In r²SCAN+rVV10 it's from the path's start to the saddle.", "eV": {"r²SCAN+rVV10": 0.69, "HSE06-D3(BJ)": 0.81, "rev-vdW-DF2": 0.66, "RPBE": 0.93, "ωB97M-V": 0.78}, "agreement": "The slab's 4 methods with dispersion span 0.15 eV, or 22% of r²SCAN+rVV10's value.", "zero_point_term_to_add_eV": {"r²SCAN+rVV10": -0.17}}, {"quantity": "adsorption energy", "definition": "The energy of the path's start less that of the reactants apart. It's negative where the gas binds, before it reacts. Only places near the reacting sites were searched.", "eV": {"r²SCAN+rVV10": -0.69, "HSE06-D3(BJ)": -0.51, "rev-vdW-DF2": -0.46, "RPBE": 0.14, "ωB97M-V": -0.67}, "agreement": "The slab's 4 methods with dispersion agree on the sign, and span 0.23 eV, or 33% of r²SCAN+rVV10's value. RPBE, without dispersion, has the opposite sign to r²SCAN+rVV10.", "zero_point_term_to_add_eV": {"r²SCAN+rVV10": 0.03}}, {"quantity": "reaction energy", "definition": "The energy of the path's end less that of the reactants apart. It's negative where the step releases energy. The product is the minimum in which this path ends, and may not be the lowest.", "eV": {"r²SCAN+rVV10": -3.31, "HSE06-D3(BJ)": -3.06, "rev-vdW-DF2": -2.83, "RPBE": -1.84, "ωB97M-V": -3.29}, "agreement": "The slab's 4 methods with dispersion agree on the sign, and span 0.48 eV, or 15% of r²SCAN+rVV10's value. RPBE, without dispersion, has the same sign as r²SCAN+rVV10.", "zero_point_term_to_add_eV": {"r²SCAN+rVV10": 0.03}}, {"quantity": "reaction energy to the lowest product found", "definition": "The energy of the same bond's splitting, to the lowest product of a separate search over sites and conformers, which a learned potential proposed and DFT relaxed. No path to that product was calculated. This case's series take this value. In it C97 is bonded to H98, O92, F101 and F100; F99 is bonded to Hf85 and Hf82. The lowest product also has Hf87–O92 formed, and Hf85–O92 parted, which its energy includes.", "eV": {"r²SCAN+rVV10": -3.57, "HSE06-D3(BJ)": -3.34, "rev-vdW-DF2": -3.04, "RPBE": -2.04, "ωB97M-V": -3.54}, "agreement": "The slab's 4 methods with dispersion agree on the sign, and span 0.53 eV, or 15% of r²SCAN+rVV10's value. RPBE, without dispersion, has the same sign as r²SCAN+rVV10."}], "rate_constants": {"about": "log₁₀ of rates in s⁻¹ over one saddle at one site, by harmonic transition-state theory. Each takes its method's energies, and r²SCAN+rVV10's quantum vibrations of the atoms that the zero-point terms cover, with those under 50 cm⁻¹ raised to that. The spread is that of the methods with dispersion. It isn't the whole error, since tunnelling, other paths, anharmonic motion and the other atoms' entropy are left out. None is given where a barrier is too low for the theory, or from a molecule that the method binds by under 3kT. They haven't been checked against measurements, and aren't rates of growth or etching.", "tables": [{"of": "From the gas over the saddle. It's for a free site and an ideal gas at 1 Torr, and holds while adsorbed molecules mostly desorb again. None is given where they would mostly fill the site.", "rates": [{"celsius": 25, "log10_per_second": {"r²SCAN+rVV10": 3.2, "HSE06-D3(BJ)": -1.8, "rev-vdW-DF2": -0.1, "RPBE": -12.4, "ωB97M-V": 1.4}, "spread_in_decades": 5.0}, {"celsius": 250, "log10_per_second": {"r²SCAN+rVV10": 2.6, "HSE06-D3(BJ)": -0.2, "rev-vdW-DF2": 0.7, "RPBE": -6.3, "ωB97M-V": 1.6}, "spread_in_decades": 2.8}, {"celsius": 600, "log10_per_second": {"r²SCAN+rVV10": 2.6, "HSE06-D3(BJ)": 0.9, "rev-vdW-DF2": 1.4, "RPBE": -2.8, "ωB97M-V": 2.0}, "spread_in_decades": 1.7}]}, {"of": "From the path's start over the saddle. The molecule can desorb instead, so this doesn't rank gases by how readily they react.", "rates": [{"celsius": 25, "log10_per_second": {"r²SCAN+rVV10": 3.5, "HSE06-D3(BJ)": 1.5, "rev-vdW-DF2": 3.9, "RPBE": null, "ωB97M-V": 2.0}, "spread_in_decades": 2.4}, {"celsius": 250, "log10_per_second": {"r²SCAN+rVV10": 7.4, "HSE06-D3(BJ)": 6.3, "rev-vdW-DF2": 7.7, "RPBE": null, "ωB97M-V": 6.6}, "spread_in_decades": 1.4}, {"celsius": 600, "log10_per_second": {"r²SCAN+rVV10": 9.6, "HSE06-D3(BJ)": 9.0, "rev-vdW-DF2": 9.8, "RPBE": null, "ωB97M-V": 9.1}, "spread_in_decades": 0.8}]}, {"of": "Backwards from the path's end over the saddle.", "rates": [{"celsius": 25, "log10_per_second": {"r²SCAN+rVV10": -40.1, "HSE06-D3(BJ)": -41.0, "rev-vdW-DF2": -35.5, "RPBE": -31.0, "ωB97M-V": -41.7}, "spread_in_decades": 6.2}, {"celsius": 250, "log10_per_second": {"r²SCAN+rVV10": -17.0, "HSE06-D3(BJ)": -17.5, "rev-vdW-DF2": -14.4, "RPBE": -11.8, "ωB97M-V": -17.9}, "spread_in_decades": 3.5}, {"celsius": 600, "log10_per_second": {"r²SCAN+rVV10": -4.7, "HSE06-D3(BJ)": -5.0, "rev-vdW-DF2": -3.1, "RPBE": -1.6, "ωB97M-V": -5.2}, "spread_in_decades": 2.1}]}]}, "states": {"about": "All of these are r²SCAN+rVV10's, unless a key names another method. An atom's number is its place in the cell, and a bonded neighbour is any atom within about 1.3 times the sum of the covalent radii, which at a saddle can be a mere contact. Energies count from the surface before the step, with any arriving gas far away. An imaginary wavenumber is from DFT's curvature along a direction that the optimiser's model gave, so its size is a lower limit. Stiff vibrations are the harmonic ones above 1300 cm⁻¹, of the atoms around the reacting bonds alone. A slab's gap and edges are those of the whole thin slab at its k-points, surface states and underside included, so they aren't the material's own. Where a molecule has no bound empty level, its LUMO is a state of its box. The dipole is the whole cell's, and is positive where its positive end is on top.", "in_order": [{"state": "the surface before the step", "is": "a minimum", "bonded_neighbours_Å": {"Hf85": "O77 1.95, O93 1.98, O74 2.06, O92 2.08, O69 2.26", "O90": "Hf82 1.99, Hf87 2.08"}, "bader_charges_e": {"Hf85": 2.65, "O90": -1.32}, "gap_eV": {"r²SCAN+rVV10": 4.24, "HSE06-D3(BJ)": 5.33}, "band_edges_from_the_vacuum_eV": {"r²SCAN+rVV10": {"highest_filled": -7.39, "lowest_empty": -3.15}, "HSE06-D3(BJ)": {"highest_filled": -8.09, "lowest_empty": -2.75}}, "dipole_e_Å": 0.0}, {"state": "the arriving gas", "is": "a molecule of CHF₃", "lengths_Å": {"F99–C97": 1.34}, "stiff_vibrations_per_cm": [1378, 1383, 3103], "bonded_neighbours_Å": {"C97": "H98 1.09, F100 1.34, F99 1.34, F101 1.34", "F99": "C97 1.34"}, "bader_charges_e": {"C97": 1.93, "F99": -0.67}, "homo_lumo_gap_eV": {"r²SCAN+rVV10": 9.86, "HSE06-D3(BJ)": 10.66}}, {"state": "the path's start", "is": "a minimum", "energy_eV": -0.69, "lengths_Å": {"F99–C97": 1.42, "Hf85–F99": 2.39, "O90–C97": 3.0}, "stiff_vibrations_per_cm": [1328, 1348, 3200], "bonded_neighbours_Å": {"Hf85": "O77 1.96, O93 2.01, O74 2.06, O92 2.09, O69 2.27, F99 2.39", "O90": "Hf82 2.01, Hf87 2.08", "C97": "H98 1.08, F100 1.32, F101 1.32, F99 1.42", "F99": "C97 1.42, Hf85 2.39"}, "bader_charges_e": {"Hf85": 2.69, "O90": -1.33, "C97": 1.84, "F99": -0.69, "sum over the atoms from the gas": -0.02}, "gap_eV": {"r²SCAN+rVV10": 4.26, "HSE06-D3(BJ)": 5.36}, "dipole_e_Å": 0.17}, {"state": "the saddle", "is": "a saddle", "energy_eV": 0.0, "lengths_Å": {"F99–C97": 1.94, "Hf85–F99": 2.17, "O90–C97": 3.17}, "imaginary_wavenumber_per_cm": 719, "stiff_vibrations_per_cm": [1326, 1419, 1618], "bonded_neighbours_Å": {"Hf85": "O77 1.99, O74 2.04, O92 2.05, O93 2.13, O69 2.29, F99 2.17", "O90": "Hf82 2.02, Hf87 2.04", "C97": "F100 1.28, F101 1.29, H98 1.29", "F99": "Hf85 2.17, Hf82 2.36"}, "bader_charges_e": {"Hf85": 2.71, "O90": -1.32, "C97": 1.5, "F99": -0.72, "sum over the atoms from the gas": -0.07}, "gap_eV": {"r²SCAN+rVV10": 3.46, "HSE06-D3(BJ)": 4.63}, "dipole_e_Å": 0.44, "other_bonds_since_the_reactants": "Hf82–F99 formed"}, {"state": "the path's end", "is": "a minimum", "energy_eV": -3.31, "lengths_Å": {"F99–C97": 2.79, "Hf85–F99": 2.13, "O90–C97": 1.31}, "stiff_vibrations_per_cm": [1302, 1394, 3101], "bonded_neighbours_Å": {"Hf85": "O77 2.02, O93 2.03, O74 2.10, O92 2.11, O69 2.29, F99 2.13", "O90": "C97 1.31, Hf87 2.32, Hf82 2.35", "C97": "H98 1.09, O90 1.31, F101 1.34, F100 1.50, Hf87 2.86", "F99": "Hf85 2.13, Hf82 2.13"}, "bader_charges_e": {"Hf85": 2.73, "O90": -1.32, "C97": 1.75, "F99": -0.77, "sum over the atoms from the gas": -0.22}, "gap_eV": {"r²SCAN+rVV10": 4.22, "HSE06-D3(BJ)": 5.32}, "dipole_e_Å": 0.03, "other_bonds_since_the_reactants": "Hf82–F99, Hf87–C97 and Hf87–F100 formed"}]}, "structures": {"about": "Positions in Å of the reacting groups and the atoms that hold them, with the vacuum along +z. The minima and saddles are r²SCAN+rVV10's. The slab is periodic in its plane, so two bonded atoms may be printed a cell apart.", "the path's start": "O69 2.85 1.22 13.36; O74 3.17 -1.30 13.95; O77 5.21 1.53 14.29; Hf82 1.60 -2.38 14.86; Hf85 3.96 0.23 15.08; Hf87 9.04 0.25 15.03; O90 0.38 -1.01 15.69; O92 5.57 -0.99 15.63; O93 2.72 1.56 15.94; C97 2.28 -0.49 17.96; H98 1.55 0.18 17.53; F99 3.04 -1.03 16.88; F100 1.77 -1.53 18.58; F101 3.16 0.11 18.74", "the saddle": "O69 2.83 1.21 13.38; O74 3.20 -1.32 13.86; O77 5.18 1.55 14.32; Hf82 1.60 -2.29 14.93; Hf85 3.98 0.14 15.06; Hf87 8.99 0.28 15.03; O90 0.27 -0.99 15.70; O92 5.60 -0.99 15.59; O93 2.70 1.57 15.98; C97 2.23 0.03 17.96; H98 2.31 0.96 17.06; F99 2.87 -1.06 16.49; F100 1.24 -0.66 18.35; F101 3.24 -0.17 18.74", "the path's end": "O69 2.80 1.21 13.36; O74 3.29 -1.31 13.75; O77 5.14 1.58 14.31; Hf82 1.89 -2.54 14.80; Hf85 3.90 0.18 15.09; Hf87 8.80 0.40 15.06; O90 0.32 -1.05 15.69; O92 5.62 -0.95 15.56; O93 2.70 1.58 15.93; C97 0.12 -1.10 16.98; H98 0.73 -0.48 17.64; F99 2.80 -1.24 16.22; F100 -1.26 -0.54 17.14; F101 0.05 -2.35 17.46"}, "run_times": ["search for the step's paths with the learned potential PET-MAD and D3(BJ) (101 atoms): 5,019 s on 16 vCPUs (AMD EPYC).", "starts for a second search with the learned potential PET-MAD and D3(BJ) (101 atoms): 376 s on 8 vCPUs (AMD EPYC).", "searches for saddles and their ends with a learned potential, and not DFT (101 atoms): 116 s on one shared H100.", "r²SCAN+rVV10 relaxation, with the learned potential PET-MAD choosing the steps, 8 runs (96 to 101 atoms): 56 to 224 s each on 16 vCPUs (AMD EPYC, AMD EPYC 9755, Intel Xeon).", "r²SCAN+rVV10 single point, with a search for lower electronic states, 11 runs (96 to 101 atoms): 77 to 212 s each on 16 vCPUs (AMD EPYC, AMD EPYC 9755, Intel Xeon).", "r²SCAN+rVV10 relaxation of a molecule in the DFT code, with the learned potential PET-MAD choosing the steps (5 atoms): 20 s on 8 vCPUs (AMD EPYC).", "r²SCAN+rVV10 single point of a molecule in the DFT code, with a search for lower electronic states (5 atoms): 22 s on 8 vCPUs (AMD EPYC).", "r²SCAN+rVV10 search for saddles and their ends in the DFT code, with the learned potential PET-MAD choosing the steps (101 atoms): 1,096 s on 16 vCPUs (AMD EPYC).", "rev-vdW-DF2 single point, with a search for lower electronic states, 2 runs (96 to 101 atoms): 56 to 123 s each on 16 vCPUs (AMD EPYC, AMD EPYC 9755).", "RPBE single point, with a search for lower electronic states, 2 runs (96 to 101 atoms): 45 to 66 s each on 16 vCPUs (AMD EPYC 9755, Intel Xeon).", "HSE06-D3(BJ) single point, with a search for lower electronic states (101 atoms): 23 s on one H100.", "ωB97M-V single point, with a search for lower electronic states (101 atoms): 41 s on one H100.", "rev-vdW-DF2 single point of a molecule in the DFT code, with a search for lower electronic states (5 atoms): 11 s on 8 vCPUs (AMD EPYC).", "RPBE single point of a molecule in the DFT code, with a search for lower electronic states (5 atoms): 7 s on 8 vCPUs (AMD EPYC).", "HSE06-D3(BJ) single point of a molecule in the DFT code, with a search for lower electronic states (5 atoms): 18 s on 8 vCPUs (AMD EPYC).", "ωB97M-V single point of a molecule in the DFT code, with a search for lower electronic states (5 atoms): 46 s on 8 vCPUs (AMD EPYC).", "HSE06-D3(BJ) single point, with a search for lower electronic states (96 atoms): 21 s on one H200.", "ωB97M-V single point, with a search for lower electronic states (96 atoms): 39 s on one H200.", "rev-vdW-DF2 single points on 3 structures in the DFT code, with a search for lower electronic states (101 atoms): 227 s on 16 vCPUs (AMD EPYC).", "RPBE single points on 3 structures in the DFT code, with a search for lower electronic states (101 atoms): 102 s on 16 vCPUs (AMD EPYC).", "HSE06-D3(BJ) single points on 3 structures in the DFT code, with a search for lower electronic states (101 atoms): 46 s on one H200.", "ωB97M-V single points on 3 structures in the DFT code, with a search for lower electronic states (101 atoms): 116 s on one H200.", "r²SCAN+rVV10 force constants by finite differences in the DFT code, 4 runs (96 to 101 atoms): 586 to 1,839 s each on 16 vCPUs (AMD EPYC, Intel Xeon).", "r²SCAN+rVV10 force constants by finite differences in the DFT code (5 atoms): 59 s on 8 vCPUs (AMD EPYC)."]}